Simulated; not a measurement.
{"formula": "LaRhO3", "space_group": "Pnma", "property": "the gap in a hybrid that is tuned to an exact condition in this crystal", "method": {"name": "an optimally tuned hybrid, starting from the crystal as relaxed in r²SCAN", "program": "Our DFT code; Quantum ESPRESSO 7.5 and the patched development version 8.0dev_s227 for the tuning; Wannier90 4.0.3", "run_in": "an optimally tuned hybrid with spin–orbit coupling", "in_general": "It is a PBE-based variant of Wing et al.'s hybrid (arXiv:2012.03278). Exact exchange has a share 1/ε∞ at long range. At short range it is tuned until removing an electron from a valence Wannier function costs its level's depth. Elements beyond Ni bring spin–orbit coupling. On 16 simple solids' measured cells, ours missed measured gaps by 0.13 eV on average, 0.4 at worst, allowing for omitted zero-point motion. Quantum ESPRESSO gives the energies, Wannier90 the function, pydefect the images' term and our DFT code the bands. Our own scripts find the share and the function's level and spread, and take spin–orbit coupling and off-mesh edges from a simpler hybrid.", "caveats": ["With r²SCAN's permittivity in place of a hybrid's, this version's gaps lay 0.1 eV under the published method's on average in 16 solids, and 0.3 eV under at most."]}, "notes": ["The crystal as relaxed in r²SCAN was calculated, with no atom moved, in a hybrid based on PBE whose share of exact exchange changes smoothly with the distance between electrons, from one value to another, and is half-way at 1.3 Å. That distance, set by a range parameter of 0.2 per bohr, is held fixed. Quantum ESPRESSO and Wannier90 tuned the share, and our DFT code gave the bands.", "None of the solids behind this hybrid's stated error has an element beyond Ba, so its error here may be larger."], "caution": "Some of these results are doubtful; see the notes after them.", "structure": {"cell": {"a": 5.751, "b": 7.904, "c": 5.516}, "sites": [["La", "4c", 0.0616, 0.25, 0.4843], ["Rh", "4a", 0, 0, 0], ["O", "4c", 0.4759, 0.25, 0.5966], ["O", "8d", 0.2004, 0.5493, 0.6951]], "relaxed_in": "r²SCAN", "starting_structure": "a measured one from the Crystallography Open Database"}, "values": {"band_gap_by_the_optimally_tuned_hybrid_in_eV": 1.41, "excess_of_the_least_direct_gap_over_the_band_gap_by_the_optimally_tuned_hybrid_in_eV": 0, "tuned_share_of_exact_exchange_at_short_range_in_%": 9.9, "spread_of_the_Wannier_function_that_it's_tuned_on_in_Å²": 1.05}, "notes_on_the_results": {"notes": ["At long range the share is 10.3%, the inverse of the electronic permittivity, which by perturbation theory in r²SCAN is 9.74, the mean of the principal values 9.48, 9.64 and 10.11.", "The share at short range was tuned on a Wannier function of the topmost isolated valence bands (12 per formula unit). Of the functions nearest to Rh, which make up 62% of the levels near the valence top, it had the highest mean level in a first trial. Its centre is at Rh, and its spread is 1.05 Å². The functions nearest to O make up 38%, and tuning on one of them could move the gap by a few tenths of an eV or more.", "In exact theory, taking an electron out of the highest filled level costs just that level's depth. A solid's bands are too spread out to show whether a hybrid obeys this, so it is asked of the function. In a cell of 80 atoms, with 0.21 eV added for the hole's periodic images, taking the electron out cost 0.04 eV less than the depth at a share of 11%, and 0.53 eV less than the depth at a share of 24%. A straight line through those gives the tuned share, 9.9%. An error of a tenth in the images' term would move that by 0.6 points.", "Band gap in the tuned hybrid, with spin–orbit coupling: 1.41 eV, direct, at Γ. Without the coupling the band gap is 1.42 eV. The change that the coupling makes was found on a coarser k-mesh."]}, "run_times": {"this_calculation": ["Our DFT code, r²SCAN DFPT permittivity and Born charges with their ground state (20 atoms, 96 k-points, further k-points of its own for the field's response): 54 s on 16 vCPUs (AMD EPYC).", "pydefect, image-charge correction: 3 s on 4 vCPUs (Intel Xeon).", "Our DFT code, PBE-based global hybrid single point, 2 runs (20 atoms): 55 s (24 k-points) and 88 s (64 k-points) on 16 vCPUs (AMD EPYC).", "Our DFT code, PBE-based global hybrid single point with band energies, 2 runs (20 atoms): 1.8 min (64 k-points, bands at 1 k-point) and 1.8 min (24 k-points, bands at 4 k-points) on 16 vCPUs (AMD EPYC).", "Our DFT code, range-separated hybrid single point, 2 runs (20 atoms): 49 s (24 k-points) and 1.9 min (64 k-points) on 16 vCPUs (AMD EPYC).", "Our DFT code, r²SCAN+SOC single point with band energies (20 atoms, 72 k-points, with a search for the band edges over many further k-points): 25 s on 16 vCPUs (AMD EPYC).", "Our DFT code, PBE-based global hybrid+SOC single point (20 atoms, 24 k-points): 17 min on 16 vCPUs (AMD EPYC).", "Our DFT code, PBE-based global hybrid+SOC single point with band energies (20 atoms, 24 k-points, bands at 1 k-point): 3.3 min on 32 vCPUs (AMD EPYC)."]}}